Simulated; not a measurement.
{"formula": "HgCd2O2Cl2", "space_group": "C2/m", "property": "effective masses", "method": {"name": "r²SCAN without spin–orbit coupling or phonons, as the bare bands' conductivity masses, averaged over each edge's carriers at 300 K", "program": "The DFT code and BoltzTraP2 26.3.1", "known_error": "In our tests against HSE06 with spin–orbit coupling, r²SCAN's mean masses were 8% off for the electrons of 12 semiconductors and 13% off for the holes of nine, which were mostly too light."}, "notes": ["A carrier's mass is the harmonic mean over directions.", "The distance to the next band is the least at one k-point, among the states within 0.1 eV of the edge.", "Spin–orbit coupling on its heavy atoms can change the masses markedly.", "Coordinates of k are in the reciprocal axes of the conventional cell.", "The remaining notes are on the crystal's structure and ground state.", "The gap of an oxide of Zn, Cd, In or tetravalent Sn in r²SCAN is often half the real one."], "structure": {"cell": {"a": 12.796, "b": 3.659, "c": 6.335, "beta": 111.12}, "sites": [["Hg", "2a", 0, 0, 0], ["Cd", "4i", 0.2417, 0, 0.7693], ["O", "4i", 0.1625, 0, 0.036], ["Cl", "4i", 0.3772, 0, 0.5284]], "relaxed_in": "r²SCAN", "starting_structure": "a calculated one from the Alexandria database"}, "values": {"electron_mass_mₑ": 0.34, "electron_masses_by_direction_mₑ": {"at 6° from a": 0.24, "along b": 0.42, "at 6° from the normal to the ab plane": 0.44}, "electron_density_of_states_mass_mₑ": 0.35, "effective_density_of_conduction_states_at_300_K_per_cm3": 5.2e+18, "conduction_bottom_at": "Γ", "distance_to_the_next_conduction_band_eV": 3.04, "hole_mass_mₑ": 2.0, "hole_masses_by_direction_mₑ": {"along b": 1.1, "at 2° from a": 2.2, "at 2° from the normal to the ab plane": 11}, "hole_density_of_states_mass_mₑ": 3.8, "effective_density_of_valence_states_at_300_K_per_cm3": 1.9e+20, "valence_top_at": "zone-boundary point k = (1, 0, −0.5)", "distance_to_the_next_valence_band_eV": 0.15}, "ground_state": {"method": "r²SCAN", "program": "dft", "energy_above_hull_meV_per_atom": 0, "magnetic_order": "none"}, "run_times": {"this_property": ["r²SCAN single point with band energies (7 atoms, 80 k-points, bands at 121 k-points): 11 s on 4 vCPUs (AMD EPYC).", "r²SCAN single point with band energies, 4 runs (7 atoms, 80 k-points): from 5 s (bands at 257 k-points) to 8 s (bands at 291 k-points) on 16 vCPUs (AMD EPYC), summing to 24 s.", "BoltzTraP2, band interpolation and Boltzmann transport (7 atoms, 4 bands, 629 irreducible k-points): 11 s on 4 vCPUs (AMD EPYC).", "Together these used 7.9 vCPU-minutes."]}}